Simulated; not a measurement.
{"formula": "BaNiIO6", "space_group": "P312", "property": "magnetic ground state among collinear orders", "method": {"name": "r²SCAN", "program": "dft", "known_error": "On insulators without a U in our tests, it told rightly whether a magnet has a net moment or is an antiferromagnet in 124 of 135, missed measured ordered moments by 0.4 μB on average, and gave an order to 9 of 22 that really have none. Its competing phases and elements may have used any of our builds. Put on one zero, their energies agreed within 0.13 meV per atom in nine of ten, but about one magnetic run in fifty ended in another state."}, "notes": ["The moments are spins alone, and a site's is that within a sphere whose radius is about 0.4 of its atom's shortest bond.", "The values with spin–orbit coupling rest on a further run, with no atom moved and the spins started along c. All the others leave it out."], "caution": "Some of these results are doubtful; see the notes after them.", "values": {"magnetic_order": "ferromagnetic", "kind_of_order_is_decided_in_this_method": false, "net_moment_μB_per_formula_unit": 1.0, "magnetisation_T": 0.089, "site_moments_μB": {"Ni": 0.86, "O": [0.04, -0.04]}, "with_spin_orbit": {"sizes_of_spin_moments_μB": {"Ni": 0.86}, "net_spin_moment_μB_per_formula_unit": 1.0}, "without_it_on_the_same_k_points": {"sizes_of_spin_moments_μB": {"Ni": 0.86}, "net_spin_moment_μB_per_formula_unit": 1.0}, "list_of_orders_from_another_structure_or_filling": [{"order": "parallel spins", "energy_meV_per_magnetic_atom": 0}, {"order": "spins opposed in none of the Ni–Ni pairs at 5.04 Å, none at 5.14 Å and all at 5.82 Å", "energy_meV_per_magnetic_atom": 0.2}, {"order": "spins opposed in all of the Ni–Ni pairs at 5.04 Å, half at 5.14 Å and none at 5.82 Å", "energy_meV_per_magnetic_atom": 3.3}, {"order": "spins opposed in all of the Ni–Ni pairs at 5.04 Å, half at 5.14 Å and all at 5.82 Å", "energy_meV_per_magnetic_atom": 3.3}]}, "structure": {"cell": {"a": 5.107, "c": 5.823}, "sites": [["Ba", "1a", 0, 0, 0], ["Ni", "1d", "1/3", "2/3", 0.5], ["I", "1f", "2/3", "1/3", 0.5], ["O", "6l", 0.3866, 0.0098, 0.6849]], "relaxed_in": "r²SCAN", "starting_structure": "a calculated one from the Materials Project"}, "ground_state": {"method": "r²SCAN", "program": "dft", "energy_above_hull_meV_per_atom": 0}, "notes_on_the_results": {"notes": ["By their coarse meshes of k-points, the list's energies can be several meV off.", "The runs in the list of orders had another structure, spin state or filling of the orbitals than the ground state, so their energies don't measure the coupling of its spins.", "The magnetic order is undecided, since the lowest states are too close to rank with confidence. One of them has opposed spins and no net moment, and the values are for another.", "This is the lowest state found from 13 collinear starts. The list's distances and energies, per Ni, are from rougher runs with fewer k-points, on one structure close to the final one. With the two compared states relaxed and with the full k-points, the best other state lies 0.1 meV per Ni higher. In the rougher runs, an opposed order at +3.3 meV per Ni has a gap in r²SCAN that is 0.19 eV wider than parallel spins'. The list leaves out further states, from +3.3 up.", "Parallel spins gain 122 meV per Ni on leaving the crystal's symmetry, under which the electrons share a degenerate level's orbitals equally. That comes from filling some of those orbitals rather than others, together with the distortion, and mostly from the filling if the atoms hardly move.", "A distortion to a lower symmetry strains the crystal by up to 1.7% and shifts atoms by up to 0.07 Å, which is averaged out in the structure that is given. Before that averaging, Ni has 6 O (2 at 1.86, 2 at 1.97 and 2 at 2.04 Å).", "Without a U, the gap in r²SCAN of a compound with moments on an open d shell can be several times too narrow."]}}